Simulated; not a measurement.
{"material": "amorphous SiO₂/largely crystalline HfO₂ with an oxide layer of 50% Lu and 50% Sc", "family": "dipole layers between amorphous silica and largely crystalline hafnia", "design": {"dopant": "Sc", "codopant": "Lu", "share": 50}, "added_cations_1e14_per_cm2": {"Lu": 3.63, "Sc": 3.63}, "method": "Learned potentials made this structure. NEP89 quenched the two films, and PET-MAD relaxed them, and then, with every mass set to 25 u, melted the middle of the stack at 5000 K, held it at 3200 K for 4.5 ps, cooled it to 1400 K in 9 ps and then to 100 K, and relaxed it. r²SCAN at 500 eV (PAW, Γ point, dipole correction) then relaxed it for up to 12 steps, towards 0.12 eV/Å. Atoms tagged 0 stayed where the potentials put them, and those tagged 2 moved as one body. The undoped stacks' and crystalline oxides' values were calculated beforehand in the DFT code, with the same PAW files. A threshold shift is the vacuum step of a blank, which is the same stack with a layer of HfO₂, less this stack's.", "check_against_measurements": "This method missed its check: for six elements, differences between mean shifts were 0.32 V off, where 0.25 was allowed and predicting no change gives 0.44. That supports a large change's direction, and not its size. The other quantities are unchecked. No measured shift was compared for Lu. Measured with Sc alone, in other stacks: −0.05 V for a whole film of its oxide, with fixed charge taken out (Adachi et al., ECS Transactions 11(4), 157, 2007).", "limits": "There is no silicon channel, gate metal or fixed charge, and the layer was put at the interface by hand. The potentials have no explicit long-range electrostatics. PET-MAD's energies favour large dipoles more than r²SCAN's do, so it probably exaggerates differences between layers. The slab's free faces can set its gap. The melt's height is fixed by an assumed volume for each oxide, which the added thickness mostly repeats.", "note": "This is one small glass. Its step scatters from glass to glass by 0.6 to 1.2 V, depending on the layer, so only the mean of many is a prediction. A state's shares are as the DFT code divides it among the atoms, and another division would give other shares.", "zero_of_the_shifts": "The blank only adds HfO₂ to HfO₂, which should shift nothing, yet its vacuum step lies 0.26 ± 0.05 V from that of the stack with no layer, for an unknown cause. So the zero of these shifts is unsure by about that much, and those from the blank were mostly more negative than the measured ones. This layer's mean shift is negative from the blank and positive from the stack with no layer, so the calculation doesn't show which way it moves a threshold.", "threshold_shift_of_all_cells_V": {"mean": -0.151, "standard_error": 0.079, "cells": 128, "mean_from_the_stack_with_no_layer": 0.113}, "r2SCAN": {"vacuum_step_hafnia_less_silica_eV": -2.885, "slab_gap_eV": 3.029, "highest_filled_state_shares": {"Si": 0.02, "O": 0.92, "Hf": 0.0, "Sc": 0.0, "Lu": 0.05}, "lowest_empty_state_shares": {"Si": 0.0, "O": 0.39, "Hf": 0.61, "Sc": 0.0, "Lu": 0.0}, "threshold_shift_V": 2.264, "largest_force_left_eV_per_angstrom": 0.105, "dopants": {"Lu": {"effective_coordination_number": 5.38, "oxygen_bond_angstrom": 2.231, "share_of_its_oxygens_on_Si": 0.63, "share_of_its_oxygens_on_Hf": 0.42}, "Sc": {"effective_coordination_number": 4.79, "oxygen_bond_angstrom": 2.064, "share_of_its_oxygens_on_Si": 0.58, "share_of_its_oxygens_on_Hf": 0.42}}, "Si_O_Si_bridges": 39, "oxygens_on_one_Si": 19, "O_O_bonds": 0}, "structure_from_the_learned_potentials": {"cell_angstrom": [10.5, 10.5, 29.0], "elements": "Si O O Si Si O O O O Si O O O Si O Si O Si O O O O Si O Si Si Si Si O O Si O O O Si Si Si Si O O O O Si O O O Si O O O O O O O O Si O O O O O O O O O Si O Si O Si O Si O O O Hf O O Hf O Hf Hf Hf O O Hf Hf O Hf O O O Hf O Hf O O O O O Hf Hf O O Hf O Hf O O O O O O Hf Hf O O Hf O O O O O Hf O Hf O O O Hf O Hf O O O Hf Hf O O Hf O O O O O O O O O O Sc O O Sc O Lu O Lu O Sc Lu Sc Lu O", "tags": "01111010111010101101110001110011001101001000010100111111110111100010000121221121212121122221121111212221221111211112212212112222221221121211212111111111111111111111", "positions_angstrom": [[6.169, 8.598, 8.444], [1.303, 0.281, 11.031], [9.604, 3.208, 9.555], [10.355, 10.029, 10.738], [7.96, 6.051, 11.851], [3.147, 6.063, 6.684], [3.256, 5.112, 10.654], [7.966, 6.501, 5.941], [5.441, 8.412, 9.892], [8.369, 10.102, 15.444], [8.833, 6.415, 19.76], [3.481, 0.656, 8.104], [6.621, 5.26, 11.363], [1.668, 5.991, 7.375], [6.865, 9.842, 11.663], [1.436, 3.488, 6.075], [2.488, 2.686, 16.895], [4.053, 3.129, 16.415], [7.749, 8.847, 8.635], [2.724, 2.583, 11.656], [5.102, 0.636, 10.154], [1.98, 7.24, 11.442], [9.06, 3.06, 6.421], [9.16, 4.525, 7.065], [2.323, 1.757, 8.292], [10.081, 3.951, 10.932], [6.242, 3.723, 11.718], [1.936, 6.055, 10.384], [2.502, 4.258, 5.062], [5.231, 5.897, 5.284], [8.859, 7.884, 9.371], [9.111, 4.882, 11.807], [0.892, 1.212, 8.813], [1.892, 6.64, 8.854], [5.445, 9.705, 10.956], [1.402, 5.591, 14.637], [6.396, 6.218, 6.428], [1.415, 1.676, 11.903], [6.425, 4.864, 7.365], [9.197, 1.808, 7.454], [7.699, 6.635, 13.333], [5.918, 7.503, 7.284], [6.14, 3.351, 6.788], [2.119, 2.193, 6.739], [5.834, 2.175, 7.858], [2.945, 2.967, 9.146], [3.899, 4.96, 5.712], [4.401, 9.337, 12.148], [10.445, 3.09, 5.481], [4.702, 3.563, 6.039], [2.607, 9.079, 14.035], [1.418, 1.169, 13.422], [0.753, 4.961, 10.504], [0.101, 2.639, 11.777], [8.328, 7.176, 10.725], [3.491, 3.517, 10.563], [5.064, 3.309, 10.682], [9.303, 0.655, 10.061], [7.493, 2.953, 5.906], [5.866, 1.189, 13.81], [7.424, 2.672, 11.677], [10.204, 8.755, 9.747], [1.511, 5.734, 16.339], [9.209, 6.753, 8.272], [0.376, 6.528, 6.454], [5.028, 0.92, 8.523], [9.812, 9.788, 12.222], [9.854, 1.72, 8.937], [5.696, 10.062, 8.023], [9.309, 6.097, 6.824], [1.32, 4.409, 7.435], [5.315, 2.603, 14.302], [7.344, 10.155, 22.12], [5.669, 3.0, 15.868], [2.09, 2.42, 23.886], [5.594, 3.791, 22.41], [7.36, 4.029, 18.351], [0.68, 5.858, 18.873], [3.846, 6.375, 23.513], [5.922, 6.335, 16.631], [2.094, 3.79, 22.413], [5.302, 9.972, 18.254], [9.093, 9.041, 22.413], [4.242, 10.392, 16.52], [5.596, 5.229, 23.937], [7.309, 2.567, 19.804], [0.218, 7.52, 19.83], [7.342, 7.629, 21.929], [0.346, 6.376, 23.513], [0.341, 7.628, 21.929], [9.094, 7.671, 23.886], [5.478, 8.844, 20.283], [2.23, 10.221, 17.298], [5.596, 10.48, 23.936], [0.064, 7.326, 16.383], [4.234, 8.264, 18.047], [9.096, 8.92, 20.324], [9.158, 3.627, 20.283], [2.091, 7.67, 23.888], [8.865, 1.214, 19.678], [2.093, 9.04, 22.414], [7.346, 6.376, 23.512], [3.838, 7.628, 21.93], [1.169, 0.476, 15.863], [0.344, 1.127, 23.511], [0.344, 10.154, 22.123], [0.25, 2.234, 19.676], [5.97, 1.11, 19.361], [3.505, 0.38, 18.983], [1.0, 4.079, 14.354], [0.34, 2.378, 21.927], [2.166, 3.084, 19.981], [0.353, 6.828, 14.426], [9.253, 4.932, 18.445], [7.294, 7.733, 19.846], [9.094, 10.479, 23.936], [3.837, 2.378, 21.927], [5.506, 5.022, 18.047], [0.346, 4.905, 22.123], [2.094, 10.478, 23.937], [0.65, 0.511, 18.66], [5.591, 2.421, 23.882], [2.093, 8.294, 20.166], [3.926, 7.387, 19.791], [2.097, 5.228, 23.938], [3.844, 1.127, 23.511], [9.091, 2.421, 23.882], [3.844, 4.904, 22.123], [5.592, 7.67, 23.884], [9.094, 3.792, 22.411], [0.123, 3.44, 18.101], [7.345, 1.127, 23.509], [3.843, 10.154, 22.123], [7.242, 9.102, 18.368], [5.883, 6.35, 19.552], [5.593, 9.042, 22.412], [4.041, 2.147, 19.772], [7.339, 2.38, 21.926], [3.879, 4.776, 16.543], [9.157, 10.136, 18.485], [9.095, 5.23, 23.936], [3.547, 5.645, 18.889], [7.345, 4.907, 22.121], [9.08, 6.081, 16.86], [10.269, 8.475, 18.128], [6.95, 9.316, 15.2], [1.93, 8.356, 16.698], [2.859, 6.109, 14.151], [3.682, 2.534, 14.779], [4.945, 7.729, 14.479], [2.052, 4.521, 17.962], [4.573, 3.059, 18.064], [9.53, 8.892, 15.512], [3.287, 7.709, 12.831], [5.554, 3.533, 20.347], [4.778, 9.9, 14.329], [8.904, 0.565, 14.29], [0.571, 9.758, 14.037], [5.573, 3.777, 13.24], [1.602, 2.329, 15.036], [3.687, 6.945, 16.066], [6.817, 7.252, 14.964], [8.046, 0.821, 12.346], [8.403, 0.409, 16.854]]}, "structure_after_r2SCAN": {"cell_angstrom": [10.5, 10.5, 29.0], "elements": "Si O O Si Si O O O O Si O O O Si O Si O Si O O O O Si O Si Si Si Si O O Si O O O Si Si Si Si O O O O Si O O O Si O O O O O O O O Si O O O O O O O O O Si O Si O Si O Si O O O Hf O O Hf O Hf Hf Hf O O Hf Hf O Hf O O O Hf O Hf O O O O O Hf Hf O O Hf O Hf O O O O O O Hf Hf O O Hf O O O O O Hf O Hf O O O Hf O Hf O O O Hf Hf O O Hf O O O O O O O O O O Sc O O Sc O Lu O Lu O Sc Lu Sc Lu O", "tags": "01111010111010101101110001110011001101001000010100111111110111100010000121221121212121122221121111212221221111211112212212112222221221121211212111111111111111111111", "positions_angstrom": [[6.169, 8.598, 8.444], [1.31, 0.282, 11.019], [9.586, 3.2, 9.563], [10.371, 10.019, 10.721], [7.975, 6.058, 11.845], [3.147, 6.063, 6.684], [3.248, 5.118, 10.667], [7.966, 6.501, 5.941], [5.442, 8.414, 9.895], [8.325, 10.095, 15.422], [8.765, 6.384, 19.736], [3.481, 0.656, 8.104], [6.629, 5.272, 11.375], [1.668, 5.991, 7.375], [6.836, 9.85, 11.693], [1.436, 3.488, 6.075], [2.411, 2.697, 16.865], [3.976, 3.142, 16.39], [7.749, 8.847, 8.635], [2.723, 2.588, 11.668], [5.092, 0.635, 10.156], [1.935, 7.23, 11.439], [9.06, 3.06, 6.421], [9.16, 4.525, 7.065], [2.323, 1.757, 8.292], [10.076, 3.946, 10.931], [6.235, 3.74, 11.734], [1.923, 6.044, 10.373], [2.502, 4.258, 5.062], [5.231, 5.897, 5.284], [8.861, 7.885, 9.362], [9.122, 4.887, 11.818], [0.892, 1.212, 8.813], [1.892, 6.64, 8.854], [5.432, 9.707, 10.946], [1.349, 5.595, 14.6], [6.396, 6.218, 6.428], [1.416, 1.673, 11.896], [6.425, 4.864, 7.365], [9.197, 1.808, 7.454], [7.718, 6.648, 13.329], [5.918, 7.503, 7.284], [6.14, 3.351, 6.788], [2.119, 2.193, 6.739], [5.834, 2.175, 7.858], [2.942, 2.967, 9.155], [3.899, 4.96, 5.712], [4.366, 9.335, 12.123], [10.445, 3.09, 5.481], [4.702, 3.563, 6.039], [2.606, 9.027, 14.038], [1.419, 1.143, 13.412], [0.752, 4.941, 10.49], [0.1, 2.633, 11.781], [8.342, 7.182, 10.724], [3.489, 3.523, 10.568], [5.062, 3.317, 10.702], [9.307, 0.653, 10.07], [7.493, 2.953, 5.906], [5.807, 1.206, 13.826], [7.424, 2.696, 11.71], [10.21, 8.758, 9.724], [1.447, 5.731, 16.308], [9.209, 6.753, 8.272], [0.376, 6.528, 6.454], [5.028, 0.92, 8.523], [9.832, 9.77, 12.208], [9.854, 1.72, 8.937], [5.696, 10.062, 8.023], [9.309, 6.097, 6.824], [1.32, 4.409, 7.435], [5.266, 2.625, 14.302], [7.271, 10.076, 22.114], [5.602, 3.021, 15.877], [2.018, 2.341, 23.879], [5.522, 3.712, 22.404], [7.286, 4.015, 18.344], [0.617, 5.846, 18.847], [3.773, 6.296, 23.507], [5.871, 6.339, 16.619], [2.021, 3.711, 22.406], [5.246, 9.966, 18.205], [9.021, 8.962, 22.406], [4.187, 10.385, 16.489], [5.524, 5.151, 23.93], [7.241, 2.541, 19.785], [0.148, 7.489, 19.812], [7.27, 7.55, 21.922], [0.273, 6.298, 23.507], [0.268, 7.55, 21.922], [9.021, 7.592, 23.88], [5.417, 8.806, 20.287], [2.172, 10.221, 17.274], [5.523, 10.401, 23.929], [0.012, 7.317, 16.371], [4.172, 8.254, 18.035], [9.025, 8.885, 20.319], [9.087, 3.591, 20.277], [2.018, 7.591, 23.882], [8.797, 1.186, 19.662], [2.021, 8.962, 22.408], [7.273, 6.297, 23.506], [3.766, 7.55, 21.923], [1.125, 0.469, 15.846], [0.272, 1.048, 23.504], [0.271, 10.075, 22.116], [0.181, 2.211, 19.652], [5.908, 1.094, 19.311], [3.452, 0.359, 18.957], [0.929, 4.084, 14.335], [0.268, 2.299, 21.92], [2.091, 3.046, 20.0], [0.323, 6.858, 14.408], [9.18, 4.909, 18.418], [7.224, 7.706, 19.834], [9.021, 10.4, 23.93], [3.765, 2.299, 21.92], [5.442, 5.017, 18.007], [0.273, 4.826, 22.117], [2.022, 10.4, 23.93], [0.585, 0.494, 18.643], [5.519, 2.342, 23.875], [2.023, 8.26, 20.178], [3.864, 7.369, 19.766], [2.024, 5.149, 23.931], [3.772, 1.048, 23.505], [9.019, 2.342, 23.876], [3.772, 4.826, 22.116], [5.519, 7.592, 23.878], [9.022, 3.713, 22.404], [0.059, 3.421, 18.092], [7.272, 1.049, 23.503], [3.771, 10.075, 22.116], [7.178, 9.074, 18.36], [5.818, 6.329, 19.521], [5.521, 8.963, 22.405], [3.97, 2.125, 19.747], [7.267, 2.302, 21.919], [3.806, 4.791, 16.531], [9.087, 10.117, 18.469], [9.023, 5.151, 23.93], [3.478, 5.628, 18.887], [7.272, 4.828, 22.114], [9.028, 6.066, 16.85], [10.202, 8.452, 18.122], [6.901, 9.315, 15.188], [1.868, 8.355, 16.696], [2.815, 6.091, 14.126], [3.623, 2.573, 14.758], [4.932, 7.704, 14.439], [1.989, 4.526, 17.928], [4.478, 3.065, 18.055], [9.477, 8.883, 15.504], [3.28, 7.674, 12.788], [5.488, 3.477, 20.351], [4.754, 9.887, 14.274], [8.874, 0.561, 14.281], [0.569, 9.711, 14.026], [5.559, 3.804, 13.257], [1.526, 2.329, 15.006], [3.637, 6.966, 16.012], [6.791, 7.236, 14.936], [8.074, 0.825, 12.303], [8.34, 0.392, 16.844]]}, "run_times": ["melt and quench of 2 cells with the learned potential PET-MAD, 64 runs (164 atoms): 2,068 to 5,318 s each on 4 vCPUs (AMD EPYC, Intel Xeon).", "r²SCAN relaxation, 128 runs (164 atoms): 130 to 958 s each on 16 vCPUs (AMD EPYC, Intel Xeon).", "HSE06 single point, 4 runs (164 atoms): 495 to 709 s each on 16 vCPUs (AMD EPYC)."]}